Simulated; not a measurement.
{"fragment": "BN(C(CH3)(NCH3))(CH3)", "formula": "BC4H9N2", "face": "Ni(111)", "about": "Part of a network of reactions for the thermal atomic layer deposition of Ni on itself. The slab was cut from the crystal at rev-vdW-DF2's lattice (a = 3.497 Å), and is 6.1 Å thick, with its lowest 50% of atoms held. It's a magnet in rev-vdW-DF2, with up to 0.7 μB on an atom, and the learned potentials that proposed its structures take no spin. In rev-vdW-DF2's tests of this slab with Cl, CO and an adatom, a finer k-mesh than the energies' moved an energy of adsorption by up to 0.01 eV (0.8%), a wider cell (where the site was the same) by 0.007 eV (0.4%), and more held layers by 0.01 eV (0.6%), where the percentages are of those energies' mean size. r²SCAN+rVV10 makes the clean slab a stronger magnet than rev-vdW-DF2 does (0.81 μB an atom against 0.65), and can stand apart on it: counted from CH₄ and H₂, it puts a C atom 0.48 eV higher, against at most 0.13 on the pure metals without spin.", "method": "Plane-wave PAW DFT. rev-vdW-DF2 made the structures and vibrations, from starts that learned potentials proposed, and r²SCAN+rVV10, optB88-vdW and RPBE are single points on those structures. optB88-vdW is close kin to rev-vdW-DF2, so their agreement shows little, and RPBE has no dispersion, so it binds large fragments too weakly. A star marks what is adsorbed. Each fragment is alone in its cell on a clean face, where a film that grows is crowded and rough. Energies are electronic, with no zero-point energy unless they say so. The slab is Ni64, with its lowest 32 atoms held, in a cell of 0.85 nm² by 25 Å, with a dipole correction. Its k-mesh is 2×2 shifted for structures and 3×3 shifted for energies, which are extrapolated from a Gaussian smearing of 0.2 eV. Each energy had a search for lower electronic states. rev-vdW-DF2's also tested for a magnet, and the other methods have spin only where it found one. Free molecules and solids were relaxed in rev-vdW-DF2 too, in cells and meshes of their own, and each method has one cutoff for them and the slab. Atoms count as bonded within 1.22 times the sum of their covalent radii plus 0.1 Å, and hollows of different stacking aren't told apart. Wavenumbers are with the slab held still, so by the reduced mass the stretch of a bond to one of its atoms is too low, by up to about half where that atom is much the lighter.", "search": "The learned potential PET-MAD relaxed 112 starts, which were made by docking it at random sites. It then tried 96 changes to the lowest. Another learned potential relaxed 144 more starts. DFT relaxed 4 of the proposed structures.", "known_errors": ["Against 9 binding energies of H, O and small molecules on Ru, Rh and Ir, derived from measurements, the mean absolute error was 0.33 eV (29% of the mean size) in rev-vdW-DF2, 0.49 (43%) in r²SCAN+rVV10, 0.33 (29%) in optB88-vdW and 0.29 (25%) in RPBE. In rev-vdW-DF2, all of them were too strong. RPBE's error is mostly that of NH₃ and two alkanes, which it binds too weakly or not at all. In rev-vdW-DF2, 7 differences between them of over 0.2 eV (0.61 on average) were 25% off, and 100% had the right sign. So rev-vdW-DF2 missed our pass mark (0.2 eV and 25%, with differences under 50% off and 85% right in sign). Trends between faces are barely tested. No measured case had a halogen, a precursor or a large ligand, or was on Mo or a compound.", "A random 75 early fragments were searched again, about three times as hard and from another seed. In rev-vdW-DF2 that found a state over 0.1 eV lower (3% of a mean formation energy) in 6 of them, by at most 0.8 eV. The larger ones among them had had about 50 to 65 starts on PET-MAD, where later ones have 112."], "formation_energy_eV": {"reaction": "BH3(g) + 2 NH3(g) + 4 CH4(g) → BN(C(CH3)(NCH3))(CH3)* + 8 H2(g)", "rev-vdW-DF2": 1.29, "r²SCAN+rVV10": 1.89, "optB88-vdW": 1.26, "RPBE": 3.51, "range": "2.25 eV, 113% of their mean size (0.63 eV without RPBE)", "signs": "agree"}, "in_rev-vdW-DF2": {"bonded": "B to 3 Ni; N to 1 Ni", "bonds_to_the_slab_Å": {"B1–Ni(s)": [1.92, 1.92, 2.01], "N12–Ni(s)": [1.96]}, "own_bonds_Å": {"B1–N2": 1.45, "N2–C3": 1.47, "N2–C7": 1.37, "C7–C8": 1.5, "C7–N12": 1.32, "N12–C13": 1.47}, "bader_charge_e": 0.1, "bader_charges_e": {"B1": 0.77, "N2": -1.44, "C3": 0.33, "C7": 1.01, "C8": 0.02, "N12": -1.08, "C13": 0.31}, "work_function_eV": {"clean": 5.33, "with_it": 3.42}, "d_band_centre_of_the_bonded_atoms_when_clean_eV": -1.46, "moment_of_the_cell_μB": {"clean": 41.45, "with_it": 39.84}, "largest_move_of_a_slab_atom_Å": 0.36, "wavenumbers_cm-1": "49 56 64 91 125 159 197 202 224 259 311 320 415 418 441 538 567 594 783 951 1003 1017 1056 1068 1093 1103 1136 1244 1337 1354 1382 1407 1414 1419 1434 1447 1450 1455 1519 2884 2926 2940 2954 2962 2992 3009 3011 3080", "poses_and_their_eV_above_it_on_the_structures_mesh": [["B to 3 Ni; N to 1 Ni", 0.0], ["B to 3 Ni; N to 1 Ni", 0.03], ["B to 3 Ni; C to 1 Ni; N to 2 Ni", 0.59], ["B to 3 Ni; N to 1 Ni; C to 1 Ni; N to 2 Ni", 0.6]], "structure_Å": "B1 0.00 0.00 1.28; N2 -0.27 0.13 2.69; C3 0.72 -0.44 3.61; H4 1.56 -0.80 2.99; H5 1.11 0.32 4.30; H6 0.32 -1.29 4.17; C7 -1.41 0.75 3.15; C8 -1.65 0.80 4.64; H9 -2.68 0.50 4.87; H10 -0.96 0.15 5.19; H11 -1.52 1.83 5.01; N12 -2.27 1.30 2.31; C13 -3.43 1.96 2.91; H14 -4.12 1.23 3.37; H15 -3.99 2.49 2.13; H16 -3.13 2.70 3.67; Ni(s) 0.23 1.38 -0.03; Ni(s) 1.40 -0.80 0.09; Ni(s) -1.08 -0.88 -0.04; Ni(s) -2.22 1.29 0.35"}, "run_times": ["a search for a fragment's poses with the learned potential PET-MAD (80 atoms): 864 s on 16 vCPUs (Intel Xeon).", "relaxations with a learned potential, and not DFT (80 atoms): 40 s on one shared H100.", "rev-vdW-DF2 relaxation of a slab, 5 runs (64 to 80 atoms): 78 to 1,329 s each on 16 vCPUs (AMD EPYC, Intel Xeon).", "rev-vdW-DF2 single point on a slab, with a search for lower electronic states, 3 runs (64 to 80 atoms): 123 to 963 s each on 16 vCPUs (AMD EPYC, Intel Xeon).", "r²SCAN+rVV10 single point on a slab, with a search for lower electronic states, 2 runs (64 to 80 atoms): 859 to 1,099 s each on 16 vCPUs (AMD EPYC, Intel Xeon).", "optB88-vdW single point on a slab, with a search for lower electronic states, 2 runs (64 to 80 atoms): 463 to 590 s each on 16 vCPUs (Intel Xeon).", "RPBE single point on a slab, with a search for lower electronic states, 2 runs (64 to 80 atoms): 153 to 187 s each on 16 vCPUs (AMD EPYC, Intel Xeon).", "rev-vdW-DF2 force constants of an adsorbate by finite differences in the DFT code, 3 runs (80 atoms): 1,277 to 3,105 s each on 16 vCPUs (Intel Xeon)."]}